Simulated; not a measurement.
{"formula": "CaRhGa2", "space_group": "Pnma", "property": "optical response and colour of a metal", "method": {"name": "r²SCAN", "program": "dft", "known_error": "In our tests on 21 metals, its reflectance near 633 nm missed the measured one by 4 percentage points in the median, but by 19 to 28 in copper, TiN and AuAl₂, and in an earlier test by 38 in VN."}, "notes": ["The spectrum is that of independent particles, without local fields or spin–orbit coupling. The free electrons' damping isn't calculated, but taken as 0.1 eV. The transitions between bands are smeared by 0.1 eV, and their lifetimes, which would smooth peaks and dips, are left out.", "A reflectance is a flat surface's at normal incidence, and the colour is that of its mirror reflection in daylight. They and ε are means over polarisations. The film is free-standing and has that mean ε, and the sunlight is AM1.5G. The sphere is far smaller than the wavelength, and a value for a range is a mean over photon energy.", "The lowest plasmon is taken as the first energy at which ε₁ rises through zero with an ε₂ under 2, or under 5 if that zero is sharp. The strongest peak of energy loss can lie far higher. Over 8 eV ε₁ often grazes zero, so the plasmon can be many eV wide, and another zero could have counted. Its energy hasn't been tested against measurement."], "values": {"unscreened_plasma_energy_of_free_electrons_eV": 2.27, "least_unscreened_plasma_energy_over_polarisations_eV": 2.0, "polarisation_of_plasmon_and_onset": "along a", "lowest_plasmon_eV": 13.87, "interband_onset_eV": null, "reflectance_percent": {"450 nm": 48, "550 nm": 52, "633 nm": 55, "650 nm": 55}, "permittivity_at_633_nm": {"ε1": -0.59, "ε2": 21}, "interband_ε2": {"0.5 eV": 38, "0.75 eV": 40, "1 eV": 35, "1.25 eV": 30, "1.5 eV": 24, "2 eV": 20, "3 eV": 13, "5 eV": 6.4}, "plasmonic_quality_−ε1/ε2_at_633_nm": 0.03, "colour_CIELAB": {"L*": 77, "a*": 2, "b*": 4, "C*": 4}, "sunlight_absorbed_by_an_opaque_piece_percent": 46, "daylight_through_a_10_nm_film_percent": 27, "width_of_hyperbolic_range_eV": 0.0, "absorption_of_a_small_sphere_in_water_um2_per_um3": {"400 to 700 nm": 17, "700 to 1350 nm": 5.2}, "mean_interband_ε2_from_800_to_2500_nm": 34}, "structure": {"cell": {"a": 7.454, "b": 6.837, "c": 5.877}, "sites": [["Ca", "4c", 0.036, 0.25, 0.1108], ["Rh", "4c", 0.3631, 0.25, 0.8486], ["Ga", "8d", 0.1585, 0.0566, 0.5885]], "relaxed_in": "r²SCAN", "starting_structure": "a calculated one from the Open Quantum Materials Database"}, "ground_state": {"method": "r²SCAN", "program": "dft", "energy_above_hull_meV_per_atom": 0, "magnetic_order": "none"}, "notes_on_the_results": {"notes": ["The free electrons' plasma energy is 2.27 eV (2.7 along a, 2.0 along b and 2.1 along c). The plasmon is given for light polarised along a, where the crystal conducts best. That polarisation's ε₁ first rises through zero at 0.34 eV, but with an ε₂ of 63 that is too damped to count as a plasmon. The lowest zero that is sharp, or has little loss, is the plasmon at 13.87 eV.", "For light polarised along a, the ε₂ of the transitions between bands is already over 1 at 0.3 eV, the lowest energy that is looked at, so no onset is given. A clear window, in which it stays under 1 just above the plasmon, is looked for only where the plasmon lies under 5 eV.", "At 633 nm, by axis, ε is −8.2 + 23i along a, 4.0 + 23i along b and 2.4 + 16i along c. Depending on the polarisation, it reflects 63% along a, 54% along b and 48% along c, a contrast of 15 points.", "The absorption of a small sphere of it in water has no strong, clear peak between 0.5 and 5 eV, but rises to 74 μm² per μm³ by 5 eV. The sphere's plasmon needs ε₁ near −3.5 and a small ε₂.", "From 1.54 eV to 3.07 eV, ε₁ is negative for one polarisation and positive for another, and that is the widest of several such stretches. But to count as hyperbolic it has to be larger in size than ε₂ in both, and no such range is 0.05 eV wide. Within that stretch it comes nearest at 1.89 eV, where ε is −7.5 + 26i along a, 6.7 + 23i along b and 3.4 + 17i along c."]}, "run_times": {"this_property": ["r²SCAN single point with independent-particle optics (16 atoms, 192 k-points, 48-point k-mesh for the optics, 235 bands, k·p interpolation between the k-points): 3.0 min on 4 vCPUs (AMD EPYC)."]}}